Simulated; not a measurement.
{"formula": "NiAuSb2", "space_group": "P-3m1", "property": "optical response and colour of a metal", "method": {"name": "r²SCAN", "program": "dft", "known_error": "In our tests on 21 metals, its reflectance near 633 nm missed the measured one by 4 percentage points in the median, but by 19 to 28 in copper, TiN and AuAl₂, and in an earlier test by 38 in VN."}, "notes": ["The spectrum is that of independent particles, without local fields or spin–orbit coupling. The free electrons' damping isn't calculated, but taken as 0.1 eV. The transitions between bands are smeared by 0.1 eV, and their lifetimes, which would smooth peaks and dips, are left out.", "A reflectance is a flat surface's at normal incidence, and the colour is that of its mirror reflection in daylight. They and ε are means over polarisations. The film is free-standing and has that mean ε, and the sunlight is AM1.5G. The sphere is far smaller than the wavelength, and a value for a range is a mean over photon energy.", "r²SCAN puts the filled d bands of Au too high, so any transitions from them begin too low, in a true metal by some tenths of an eV.", "The lowest plasmon is taken as the first energy at which ε₁ rises through zero with an ε₂ under 2, or under 5 if that zero is sharp. The strongest peak of energy loss can lie far higher. Over 8 eV ε₁ often grazes zero, so the plasmon can be many eV wide, and another zero could have counted. Its energy hasn't been tested against measurement."], "values": {"unscreened_plasma_energy_of_free_electrons_eV": 5.97, "least_unscreened_plasma_energy_over_polarisations_eV": 5.03, "polarisation_of_plasmon_and_onset": "across c", "lowest_plasmon_eV": 15.43, "interband_onset_eV": null, "reflectance_percent": {"450 nm": 60, "550 nm": 65, "633 nm": 67, "650 nm": 68}, "permittivity_at_633_nm": {"ε1": -12, "ε2": 24}, "interband_ε2": {"0.5 eV": 46, "0.75 eV": 48, "1 eV": 43, "1.25 eV": 47, "1.5 eV": 35, "2 eV": 23, "3 eV": 14, "5 eV": 6.0}, "plasmonic_quality_−ε1/ε2_at_633_nm": 0.48, "colour_CIELAB": {"L*": 84, "a*": 1, "b*": 4, "C*": 4}, "sunlight_absorbed_by_an_opaque_piece_percent": 32, "daylight_through_a_10_nm_film_percent": 20, "width_of_hyperbolic_range_eV": 0.0, "absorption_of_a_small_sphere_in_water_um2_per_um3": {"400 to 700 nm": 13, "700 to 1350 nm": 3.4}, "mean_interband_ε2_from_800_to_2500_nm": 45}, "structure": {"cell": {"a": 4.171, "c": 5.407}, "sites": [["Ni", "1a", 0, 0, 0], ["Au", "1b", 0, 0, 0.5], ["Sb", "2d", "1/3", "2/3", 0.2036]], "relaxed_in": "r²SCAN", "starting_structure": "a calculated one, made by putting other elements into a structure from the Materials Project or the Crystallography Open Database and relaxing it with the learned potential PET-OMat"}, "ground_state": {"method": "r²SCAN", "program": "dft", "energy_above_hull_meV_per_atom": 12, "magnetic_order": "none"}, "notes_on_the_results": {"notes": ["The free electrons' plasma energy is 5.97 eV (6.4 across c and 5.0 along c). The plasmon is given for light polarised across c, where the crystal conducts best. With the transitions between bands, the lowest plasmon lies at 15.43 eV, where that polarisation's ε₁ rises through zero and ε₂, with the free electrons' part, is 0.75.", "Up to 8 eV, the mean ε₂ of the transitions between bands has a local peak of 52 at 0.6 eV. For light polarised across c, the ε₂ of the transitions between bands is already over 1 at 0.3 eV, the lowest energy that is looked at, so no onset is given. A clear window, in which it stays under 1 just above the plasmon, is looked for only where the plasmon lies under 5 eV.", "The absorption of a small sphere of it in water has no strong, clear peak between 0.5 and 5 eV, but rises to 87 μm² per μm³ by 5 eV. The sphere's plasmon needs ε₁ near −3.5 and a small ε₂.", "From 0.80 eV to 1.25 eV, ε₁ is negative for one polarisation and positive for another. But to count as hyperbolic it has to be larger in size than ε₂ in both, and no such range is 0.05 eV wide. Within that stretch it comes nearest at 1.00 eV, where ε is −20 + 48i across c and 17 + 44i along c."]}, "run_times": {"this_property": ["r²SCAN single point with independent-particle optics (4 atoms, 864 k-points, 63 bands, k·p interpolation between the k-points): 49 s on 4 vCPUs (AMD EPYC)."]}}